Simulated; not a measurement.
{"formula": "RhIr3", "space_group": "Pm-3m", "property": "electric field gradients and quadrupole couplings", "method": {"name": "r²SCAN", "program": "dft", "known_error": "These runs use's own PAW data, which differ from the ground state's."}, "notes": ["The gradients are for atoms at rest. Vzz is the tensor's principal value of largest size. A coupling is the size of eQVzz/h, for the isotope's tabulated quadrupole moment Q (Stone, IAEA, INDC(NDS)-0833, 2021).", "Spin–orbit coupling is left out, which can move the gradients at and beside Ir. In our tests it moved some heavy elements' by next to nothing, and Bi's in Bi₂Se₃ by over half."], "caution": "Some of these results are doubtful; see the notes after them.", "structure": {"cell": {"a": 3.832}, "sites": [["Rh", "1a", 0, 0, 0], ["Ir", "3c", 0, 0.5, 0.5]], "relaxed_in": "r²SCAN", "starting_structure": "a calculated one from the Materials Project"}, "values": {"sites": {"Rh": {"Vzz_1e21_V_per_m2": 0.0}, "Ir": {"Vzz_1e21_V_per_m2": -2.05, "asymmetry": 0.0, "Vzz_axis": "along ⟨100⟩", "isotope": "191Ir", "quadrupole_coupling_size_MHz": 40.5, "highest_NQR_line_MHz": 20.3}}}, "ground_state": {"method": "r²SCAN", "program": "dft", "energy_above_hull_meV_per_atom": 10, "magnetic_order": "none"}, "notes_on_the_results": {"notes": ["At Ir, a coarser mesh of k-points changes the gradient by 5%.", "Among the atoms of Ir, Vzz lies along 3 different directions.", "By Löwdin's projections in the DFT code, Ir's d orbitals hold 7.85 electrons, and dxy + dx²−y² − (dxz + dyz)/2 − dz² is +0.02, with z along the axis of Vzz. These counts move charge from anions to cations, so they compare only between sites with like neighbours, and to about 0.03 electron. A positive imbalance makes Vzz more positive, but uneven p orbitals, which aren't counted, often outweigh it.", "The gradient at Ir is less sure than the known error says.", "The remaining notes are on the crystal's structure and ground state.", "Another structure of this formula, one from the Materials Project in space group I4/mmm, lies 9 meV per atom below the crystal."]}, "run_times": {"this_property": ["r²SCAN single point with electric field gradients (4 atoms, 19,652 k-points): 23 s on 4 vCPUs (Intel Xeon).", "r²SCAN single point with electric field gradients on a coarser k-mesh as a check (4 atoms, 6,750 k-points): 28 s on 4 vCPUs (Intel Xeon).", "r²SCAN single point (4 atoms, 3,456 k-points): 9 s on 4 vCPUs (AMD EPYC).", "Together these used 4.0 vCPU-minutes."]}}